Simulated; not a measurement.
{"formula": "PbTe", "space_group": "Fm-3m", "property": "phonon spectrum", "method": {"name": "harmonic phonons by finite displacements in r²SCAN+rVV10", "program": "The DFT code for the forces and phonopy 4.13 for the interpolation, with our own scripts for the force constants and sums", "known_error": "In our tests of r²SCAN on insulators without moments, the highest optical frequency at Γ, without any longitudinal shift, was typically 1.3% from the measured one (91 crystals) and the entropy at 298 K 1.2% (62), with nine in ten within about 6 and 4%, but one soft polar mode was 30% too low."}, "notes": ["The force constants are from frozen waves at 11 distinct wavevectors, on a superlattice that is at least 22 Å across.", "The LO–TO splitting is from Born charges and ε∞ found by perturbation theory with r²SCAN.", "The optical frequencies at Γ are without the shift of the longitudinal modes.", "The sums over the modes are given whether or not the crystal survives to each temperature, and leave out anharmonicity and thermal expansion.", "An instability between the calculated wavevectors could be missed, as could a weak one to a uniform strain.", "The Debye temperature is that of a Debye spectrum with the same mean frequency, and can lie far from the usual one, which rests on the sound waves.", "The dispersion's lines are in the reciprocal axes of the conventional cell, and run from Γ up to the wave that doubles the primitive cell. A point with * is interpolated, which is least sure for the lowest branches, and can make a real mode imaginary. At ζ = 0 the longitudinal modes have their shift for that direction.", "The vibrations are calculated without spin–orbit coupling, which can shift them with such heavy atoms.", "The remaining notes are on the crystal's structure and ground state.", "The ground state's two gaps alone don't show whether spin–orbit coupling has inverted the bands.", "Without spin–orbit coupling, the gap in r²SCAN+rVV10 of a compound of Pb, Bi or Po can be far wider than the real one, as it is in PbTe and Bi₂Te₃.", "With spin–orbit coupling a gap in r²SCAN+rVV10 is usually too narrow, unless the bands are inverted, so it needn't be nearer the real one than the gap without."], "values": {"has_imaginary_modes": false, "highest_frequency_cm-1": 124, "optical_frequencies_at_gamma_cm-1": [32, 32, 32], "highest_longitudinal_frequency_at_gamma_cm-1": 118, "frequencies_at_zone_boundary_cm-1": {"X": [25, 25, 34, 67, 67, 77], "L": [55, 55, 92, 98, 98, 109]}, "dispersion_cm-1": {"(ζ, 0, 0)": {"ζ = 0": [0, 0, 0, 32, 32, 118], "ζ = 1/4*": [14, 14, 45, 46, 46, 124], "ζ = 1/2": [23, 23, 59, 59, 71, 103], "ζ = 3/4*": [26, 26, 55, 65, 65, 88], "ζ = 1": [25, 25, 34, 67, 67, 77]}, "(ζ, ζ, 0)": {"ζ = 0": [0, 0, 0, 32, 32, 118], "ζ = 1/4": [20, 35, 52, 56, 85, 119], "ζ = 1/2": [33, 52, 70, 81, 96, 106], "ζ = 3/4": [36, 41, 57, 75, 85, 98], "ζ = 1": [25, 25, 34, 67, 67, 77]}, "(ζ, ζ, ζ)": {"ζ = 0": [0, 0, 0, 32, 32, 118], "ζ = 1/8*": [20, 20, 31, 59, 59, 118], "ζ = 1/4*": [37, 37, 59, 86, 86, 121], "ζ = 3/8*": [50, 50, 79, 96, 96, 119], "ζ = 1/2": [55, 55, 92, 98, 98, 109]}}, "density_of_states": {"bin_width_cm-1": 10, "percent_of_modes": [0, 1, 5, 13, 13, 8, 11, 13, 10, 14, 8, 4, 0]}, "mean_frequency_cm-1": 69, "mean_frequency_by_element_cm-1": {"Pb": 54, "Te": 84}, "debye_temperature_of_the_mean_frequency_K": 132, "widest_gap_cm-1": 0, "zero_point_energy_meV_per_atom": 12.8, "vibrational_free_energy_meV_per_atom": {"50 K": 10, "100 K": -1, "200 K": -40, "298 K": -91, "600 K": -293, "1000 K": -621}, "vibrational_entropy_J_per_K_mol_atoms": {"50 K": 14.1, "100 K": 28.5, "200 K": 45.0, "298 K": 54.8, "600 K": 72.1, "1000 K": 84.9}, "isochoric_heat_capacity_J_per_K_mol_atoms": {"50 K": 18.0, "100 K": 22.8, "200 K": 24.4, "298 K": 24.7, "600 K": 24.9, "1000 K": 24.9}, "isochoric_specific_heat_at_298_K_J_per_g_K": 0.147, "mean_on_site_force_constant_N_per_m": {"Pb": 41, "Te": 56}, "rms_displacement_along_one_axis_at_298_K_Å": {"Pb": 0.141, "Te": 0.112}, "rms_displacement_along_one_axis_at_0_K_Å": {"Pb": 0.042, "Te": 0.042}}, "measured": ["The measured heat capacity is 25.25 J/(K·mol of atoms), at 298 K (quoted by the CRC Handbook of Chemistry and Physics, 2000).", "The measured standard entropy is 55 J/(K·mol of atoms), at 298 K (quoted by the CRC Handbook of Chemistry and Physics, 2000).", "The measured highest zone-centre phonon that isn't an LO mode is 31.7 cm⁻¹, a transverse optical mode, at 300 K (quoted by Zhang et al., Physical Review B, 2009).", "A measured heat capacity is at constant pressure, and so tends to lie above one at constant volume. It also includes any share of the spins and of the conduction electrons.", "A measured entropy includes any share of the spins and of the conduction electrons, and what expansion adds, which a value at a fixed volume leaves out.", "A measured frequency includes anharmonicity, which a harmonic one leaves out, and a mode that the measurement doesn't see can lie higher.", "Measured: Debye temperature 130 K (rock salt, 300 K).", "Measured: Debye temperature 136 K (from elastic constants, ultrasonic wave velocity).", "Measured: heat capacity 50.5 J/(mol K), or 25.2 J/(K·mol of atoms) (298 K).", "Measured: heat capacity 50.7 J/(mol K).", "Measured: heat capacity 25.4 J/(K·mol of atoms).", "Measured: highest zone-centre phonon 25.81 cm⁻¹ (rocksalt, single crystal, 100 K, inelastic neutron scattering).", "Measured: highest zone-centre phonon 31.46 cm⁻¹ (rocksalt, 296 K, inelastic neutron scattering).", "Measured: standard entropy 110 J/(mol K) (altaite, 298.15 K).", "Measured: standard entropy 27.6 cal/(mol K) (single crystal, 298 K).", "Measured: standard entropy 110 J/(mol K) (298 K).", "Measured: zone-centre LO phonon 110 cm⁻¹.", "Measured: zone-centre LO phonon 114 cm⁻¹ (unscreened LO frequency).", "Measured: zone-centre LO phonon 114 cm⁻¹ (NaCl type, 300 K)."], "structure": {"cell": {"a": 6.492}, "sites": [["Pb", "4a", 0, 0, 0], ["Te", "4b", 0.5, 0.5, 0.5]], "relaxed_in": "r²SCAN+rVV10", "starting_structure": "a measured one from the Crystallography Open Database"}, "ground_state": {"method": "r²SCAN+rVV10", "program": "dft", "energy_above_hull_meV_per_atom": 0, "magnetic_order": "none"}, "notes_on_the_results": {"notes": ["The zone's boundary is listed only where a wave doubles the cell. The softest mode there has 87% of its kinetic energy on Pb and 13% on Te, and moves the atoms mostly across the wavevector. Pb moves furthest.", "The spectrum has no gap wider than 6 cm⁻¹."]}, "run_times": {"this_property": ["r²SCAN+rVV10 single point, 6 runs: from 7 s (2 atoms, 8×8×8 k-mesh) to 88 s (4 atoms, 256 k-points) on 4 vCPUs (AMD EPYC), summing to 4.5 min.", "r²SCAN+rVV10 single point, 11 runs: from 43 s (8 atoms, 128 k-points) to 2.3 min (16 atoms, 64 k-points) on 16 vCPUs, summing to 17 min.", "r²SCAN DFPT permittivity and Born charges with their ground state (2 atoms, 7×7×7 k-mesh, 12×12×12 k-mesh for the field's response in a reduced basis): 47 s on 4 vCPUs (Intel Xeon).", "phonopy, phonon spectrum and thermal properties from given force constants (2 atoms): 3 s on 4 vCPUs (AMD EPYC).", "phonopy, phonon density of states from given force constants (2 atoms): 3 s on 4 vCPUs (AMD EPYC).", "phonopy, phonon dispersion from given force constants (2 atoms): 2 s on 4 vCPUs (AMD EPYC).", "Together these used 4.9 vCPU-hours."]}}